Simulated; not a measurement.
{"material": "amorphous Ni₆₄B₃₆", "family": "amorphous metals", "design": {"base": "Ni", "second": "B", "second_percent": 36, "third": null, "third_percent": 0, "fourth": null, "fourth_percent": 0}, "nominal_atomic_percent": {"B": 36.0, "Ni": 64.0}, "method": "One cell of this glass, which learned potentials quenched from the melt and DFT then relaxed. One cell's values scatter about the glass's. So fast a quench leaves more disorder than a real glass has, and the composition may really crystallise or unmix. VASP then calculated the cells in r²SCAN at one k-point, without spin. A cell counts as relaxed if no force is over 0.15 eV/Å. A learned potential proposes how the ions follow a strain, and directions in which it slides are pinned. That can leave one cell's modulus a fifth too high. The moduli are Voigt's averages, an upper bound. Neighbours are counted within the mean of their solid-angle shells (but within 0.4 Å of the sum of their covalent radii for a pair of B or P with B, Si, P or Ge), and their means are over the atoms. The mean bond length averages each kind of bond's median. The formation energy is from the elements' crystals and molecules, whose runs had their own cutoff and k-meshes, with no correction.", "check_against_measurements": {"summary": "Against measurements on amorphous metals, this method's mean error, and its root-mean-square error in a change, were: density 3% high and 9% (31 cases); Young's modulus 9% low and 17% (58 cases, and 2 with no value). Over amorphous materials of all sorts, they were 1% high and 2% for 50 bond lengths, and 1% high and 13% for 53 coordination numbers. No formation energy or thermal conductivity was compared. Magnetisations were compared almost only for alloys rich in Fe, Co and Ni. The spins start parallel, so a dilute alloy can keep a moment here and really be no ferromagnet, as Co₄₅Y₅₅ did, with 0.12 T.", "properties": {"density": {"bar": "missed, with an error in a change of 9%, against a bar of 5.5% and 80% for predicting no change", "least_change_taken_as_resolved": "10%"}, "Young's modulus": {"bar": "missed, with an error in a change of 17% (20% among films), against a bar of 11% and 81% for predicting no change", "least_change_taken_as_resolved": "22%"}}}, "caution": "Some of these results are doubtful; see the notes after them.", "atoms_in_the_cell": {"B": 36, "Ni": 64}, "density_g_per_cm3": 7.771, "mean_coordination": 11.42, "mean_bond_length_angstrom": 2.298, "formation_energy_ev_per_atom": -0.164, "failures": ["It gave no elastic constants. They came out unstable, which this method's noise can cause."], "structure_from_the_learned_potential": {"cubic_cell_side_angstrom": 9.625, "positions_angstrom": {"B": [[7.228, 6.902, 3.927], [7.337, 5.024, 1.083], [3.899, 8.15, 5.757], [5.805, 3.669, 3.651], [3.83, 2.691, 6.658], [9.037, 1.041, 5.798], [6.715, 9.275, 1.095], [8.717, 5.474, 6.178], [8.501, 3.247, 3.893], [4.574, 2.914, 0.079], [5.547, 7.825, 0.879], [5.505, 5.248, 6.068], [6.823, 2.905, 7.289], [0.794, 4.381, 0.141], [7.175, 5.701, 8.944], [7.195, 0.738, 2.415], [7.35, 2.054, 8.714], [3.569, 0.714, 3.191], [2.181, 8.375, 8.67], [1.959, 3.475, 5.308], [4.227, 0.992, 9.499], [0.696, 3.082, 6.578], [3.239, 6.289, 0.653], [6.063, 0.554, 5.026], [7.283, 8.436, 7.41], [3.71, 5.733, 8.533], [2.905, 8.604, 2.867], [1.466, 0.106, 7.723], [0.541, 5.777, 3.347], [1.209, 3.181, 8.481], [0.923, 7.996, 5.182], [1.642, 2.677, 2.65], [3.546, 5.225, 2.125], [0.313, 0.567, 0.823], [2.549, 5.179, 5.351], [0.131, 7.341, 1.136]], "Ni": [[1.568, 0.592, 2.462], [6.192, 5.679, 2.651], [5.973, 6.838, 7.733], [8.371, 2.968, 6.033], [8.498, 6.371, 2.407], [0.068, 3.994, 2.374], [6.449, 8.238, 2.73], [2.379, 4.254, 7.155], [3.415, 1.984, 1.564], [5.869, 9.235, 8.891], [8.996, 1.68, 2.257], [4.415, 9.391, 1.478], [5.311, 1.847, 7.925], [1.444, 5.767, 1.504], [3.001, 4.321, 0.238], [1.186, 2.466, 0.743], [2.158, 0.451, 0.004], [9.432, 8.943, 6.688], [2.172, 7.98, 1.054], [4.729, 4.249, 7.717], [7.252, 3.388, 2.354], [2.788, 7.0, 4.512], [0.983, 7.707, 3.075], [4.853, 3.806, 1.888], [6.038, 1.617, 0.833], [3.108, 2.486, 4.003], [4.166, 7.089, 2.305], [1.757, 6.359, 8.705], [3.993, 7.661, 8.986], [8.995, 6.82, 4.75], [8.469, 6.84, 7.589], [6.436, 3.759, 9.321], [8.122, 0.608, 0.026], [7.121, 4.811, 7.147], [2.161, 4.6, 3.468], [2.181, 8.138, 6.731], [9.526, 9.456, 4.288], [2.334, 9.439, 4.669], [9.544, 4.508, 7.779], [7.656, 1.443, 4.267], [5.43, 1.649, 3.34], [1.045, 6.206, 6.306], [7.418, 0.847, 6.993], [7.461, 7.576, 0.183], [4.647, 8.903, 4.057], [0.15, 4.505, 4.841], [8.658, 3.204, 0.178], [3.788, 6.215, 6.59], [3.593, 0.115, 7.72], [5.497, 8.933, 6.51], [5.651, 3.175, 5.636], [3.037, 2.367, 8.518], [0.569, 2.176, 4.438], [7.23, 4.929, 4.696], [5.323, 5.863, 0.372], [0.227, 8.536, 9.14], [4.39, 4.94, 4.194], [8.777, 8.915, 1.944], [0.09, 1.571, 7.942], [7.388, 8.647, 5.127], [4.28, 1.125, 5.571], [9.01, 5.741, 0.157], [5.589, 6.897, 5.018], [2.043, 1.637, 6.408]]}}, "structure_relaxed_by_dft": {"cubic_cell_side_angstrom": 9.604, "positions_angstrom": {"B": [[7.207, 6.875, 3.909], [7.386, 4.995, 1.081], [3.865, 8.172, 5.802], [5.814, 3.637, 3.66], [3.811, 2.71, 6.643], [9.024, 1.048, 5.798], [6.714, 9.239, 1.113], [8.659, 5.442, 6.127], [8.483, 3.253, 3.867], [4.589, 2.907, 0.092], [5.542, 7.828, 0.915], [5.467, 5.222, 6.035], [6.842, 2.895, 7.293], [0.871, 4.399, 0.013], [7.191, 5.673, 8.918], [7.159, 0.754, 2.401], [7.311, 2.013, 8.713], [3.548, 0.707, 3.182], [2.171, 8.369, 8.66], [1.959, 3.484, 5.32], [4.222, 0.99, 9.494], [0.664, 3.069, 6.52], [3.269, 6.295, 0.652], [6.052, 0.548, 5.048], [7.341, 8.464, 7.626], [3.734, 5.733, 8.536], [2.901, 8.598, 2.89], [1.392, 0.102, 7.706], [0.531, 5.755, 3.32], [1.186, 3.089, 8.369], [0.903, 8.0, 5.165], [1.603, 2.685, 2.62], [3.567, 5.211, 2.106], [0.292, 0.53, 0.816], [2.579, 5.177, 5.352], [0.203, 7.318, 1.152]], "Ni": [[1.565, 0.595, 2.436], [6.204, 5.664, 2.636], [5.972, 6.819, 7.7], [8.329, 2.968, 5.973], [8.485, 6.37, 2.369], [0.039, 4.002, 2.351], [6.426, 8.266, 2.8], [2.345, 4.278, 7.171], [3.418, 1.988, 1.559], [5.809, 9.241, 8.882], [8.976, 1.664, 2.229], [4.407, 9.397, 1.515], [5.289, 1.839, 7.91], [1.493, 5.738, 1.502], [3.047, 4.329, 0.247], [1.174, 2.496, 0.703], [2.121, 0.48, 9.579], [9.358, 8.91, 6.68], [2.203, 7.998, 1.058], [4.72, 4.238, 7.685], [7.233, 3.346, 2.321], [2.794, 7.002, 4.512], [1.007, 7.688, 3.073], [4.87, 3.792, 1.897], [6.058, 1.615, 0.819], [3.025, 2.426, 3.993], [4.168, 7.077, 2.329], [1.768, 6.349, 8.709], [4.004, 7.665, 8.961], [8.984, 6.799, 4.709], [8.483, 6.798, 7.551], [6.425, 3.762, 9.267], [8.097, 0.515, 9.537], [7.086, 4.79, 7.117], [2.178, 4.591, 3.472], [2.128, 8.128, 6.724], [9.476, 9.43, 4.259], [2.296, 9.468, 4.678], [9.481, 4.467, 7.734], [7.628, 1.415, 4.255], [5.406, 1.638, 3.337], [1.039, 6.185, 6.275], [7.359, 0.861, 6.941], [7.405, 7.571, 0.094], [4.593, 8.884, 4.091], [0.169, 4.486, 4.823], [8.637, 3.199, 0.15], [3.776, 6.232, 6.606], [3.56, 0.11, 7.71], [5.498, 8.908, 6.54], [5.657, 3.118, 5.636], [3.054, 2.391, 8.526], [0.563, 2.158, 4.434], [7.201, 4.916, 4.683], [5.353, 5.866, 0.392], [0.21, 8.485, 9.115], [4.408, 4.919, 4.199], [8.749, 8.864, 1.927], [0.012, 1.547, 7.875], [7.365, 8.596, 5.142], [4.263, 1.118, 5.585], [9.036, 5.74, 0.138], [5.581, 6.907, 5.033], [2.046, 1.656, 6.445]]}}, "notes_on_the_results": {"known_limit": "This method's moduli of metallic glasses are probably too high for r²SCAN, because DFT's stresses are taken along the ions' moves that a learned potential proposes. "}, "run_times": ["melt and quench on the learned potential PET-MAD-S 1.6 (with VASP's single points, to correct its pressure), 6 runs (100 atoms): 4,977 to 5,689 s each on 4 vCPUs (AMD EPYC).", "r²SCAN relaxation in VASP, 6 runs (100 atoms): 504 to 1,681 s each on 16 vCPUs (AMD EPYC, Intel Xeon).", "r²SCAN elastic constants in VASP, 5 runs (100 atoms): 683 to 1,215 s each on 16 vCPUs (AMD EPYC, Intel Xeon).", "r²SCAN elastic constants in VASP, with no result: 1,509 s on 16 vCPUs (AMD EPYC)."]}